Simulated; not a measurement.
{"material": "amorphous Ge₅₀Se₂₅Te₂₅", "nominal_atomic_percent": {"Ge": 50.0, "Se": 25.0, "Te": 25.0}, "how_its_cells_were_made": "A learned potential (a NEP) cooled 6 melts of about 100 atoms (starting temperature 1200 K) at 0.7 K/ps, under 0.3 GPa, and another, PET-MAD, annealed them. VASP, in r²SCAN+rVV10 without spin, then relaxed each glass's atoms and volume at 0 K. The melts were cooled under a load, which was chosen to bring six trial glasses near their measured densities. So fast a quench leaves more disorder than a real glass has, and the composition may really crystallise or unmix.", "cell": "Number 2 of 6. One cell's values scatter about the glass's.", "atoms_in_the_cell": {"Ge": 50, "Se": 25, "Te": 25}, "structure": {"method": "A learned potential's quench, last relaxed in r²SCAN+rVV10 by our DFT code.", "cubic_cell_side_angstrom": 14.272, "positions_angstrom": {"Ge": [[5.61, 4.2, 12.3], [13.42, 0.15, 6.9], [4.59, 10.91, 5.04], [11.15, 4.27, 12.38], [4.07, 7.48, 6.97], [12.3, 13.28, 10.07], [13.91, 6.88, 6.35], [5.6, 13.81, 11.35], [13.85, 6.42, 12.58], [8.33, 11.81, 9.82], [10.97, 13.94, 6.71], [1.14, 9.52, 2.81], [13.54, 2.61, 14.12], [11.77, 6.79, 4.98], [7.79, 7.41, 9.49], [4.72, 7.86, 0.5], [9.2, 5.5, 8.49], [13.04, 9.32, 10.27], [2.4, 7.89, 11.58], [8.83, 8.33, 14.18], [6.25, 6.45, 7.68], [2.08, 1.04, 11.55], [3.93, 3.6, 1.42], [5.74, 10.33, 11.73], [8.73, 4.57, 4.45], [9.57, 11.7, 12.29], [8.85, 11.34, 2.37], [13.85, 6.82, 8.91], [3.14, 12.57, 14.08], [2.41, 9.3, 7.57], [6.28, 7.98, 11.34], [7.65, 1.31, 0.28], [4.26, 3.52, 6.71], [12.81, 0.91, 3.42], [7.63, 6.52, 5.54], [7.17, 7.55, 3.25], [5.82, 13.44, 3.24], [7.2, 11.56, 13.31], [10.53, 0.36, 12.95], [12.76, 11.5, 1.36], [10.52, 12.37, 8.57], [10.66, 7.59, 2.81], [11.67, 3.29, 7.33], [5.28, 3.21, 4.47], [0.69, 5.84, 0.52], [2.69, 5.42, 6.88], [12.39, 8.3, 1.04], [1.73, 1.99, 5.1], [14.19, 0.23, 13.48], [5.1, 10.83, 9.27]], "Se": [[4.88, 5.16, 3.18], [9.27, 9.26, 11.92], [6.32, 13.06, 8.95], [7.19, 10.04, 0.94], [9.1, 5.72, 2.3], [1.47, 9.61, 9.75], [13.94, 3.97, 12.16], [13.87, 2.46, 7.38], [9.16, 9.25, 3.81], [6.72, 6.88, 13.46], [0.22, 3.79, 1.69], [6.27, 3.37, 0.31], [4.32, 7.0, 10.38], [12.0, 1.13, 11.12], [12.71, 13.91, 1.24], [3.89, 11.86, 3.0], [11.51, 6.53, 13.49], [3.1, 1.51, 7.17], [3.8, 9.57, 13.04], [5.9, 4.14, 8.31], [3.09, 11.51, 6.82], [10.59, 10.88, 0.51], [1.07, 5.36, 5.16], [14.26, 7.22, 2.42], [0.61, 9.07, 5.99]], "Te": [[10.6, 13.75, 4.17], [1.58, 5.1, 9.22], [3.19, 5.7, 13.85], [9.7, 1.7, 7.76], [8.29, 4.05, 11.43], [3.0, 12.72, 11.33], [11.78, 5.04, 9.26], [10.83, 2.66, 0.27], [5.8, 13.5, 0.23], [0.62, 10.57, 0.22], [9.84, 7.49, 6.66], [8.15, 1.28, 11.81], [6.94, 11.86, 5.3], [12.95, 10.45, 3.69], [7.68, 2.22, 4.11], [0.34, 13.25, 8.83], [11.82, 10.18, 8.04], [12.82, 11.53, 11.85], [0.52, 13.78, 4.76], [4.44, 8.36, 4.52], [7.55, 9.76, 8.22], [2.38, 0.93, 0.09], [4.55, 2.0, 10.85], [3.86, 1.3, 3.4], [11.37, 4.14, 4.79]]}}, "density": {"method": "The volume that VASP's r²SCAN+rVV10 gave after the learned potential's quench.", "known_error": "It was about 4% under the measured density in 32 chalcogenide glasses and films.", "g_per_cm3": 5.02}, "thermal_conductivity": {"method": "Calculated by the harmonic theory of Allen and Feldman, in r²SCAN+rVV10 without spin, by our plane-wave PAW DFT code. That relaxed the cell's atoms again at its volume, to 0.003 eV/Å, and found its force constants by perturbation theory, at 300 eV and Γ. They were interpolated to 4×4×4 wavevectors, with the long-ranged forces of the Born charges. A mode's diffusivity sums its couplings to the others by the heat flux, and we gave that sum's delta function a Gaussian's standard deviation of 0.38 meV, which is four spacings of the lower half of the modes. The modes have Bose–Einstein statistics, and the structure is frozen at every temperature. Anharmonicity, the long free paths of sound waves, any electrons' heat and a film's interfaces are left out.", "known_error": "It usually reads low, and it failed its check on changes. For about 35 chalcogenide glasses and films at room temperature, it gave a median of about 0.75 of the measured value, and 0.6 to 1.15 for eight in ten. Most bulk selenides read about 0.7, as did Ge₂Sb₂Te₅, the best-measured film, while one laboratory's films and two Te-rich glasses mostly read high. It followed the changes among bulk Ge–Ga–Se glasses, but among like tellurides it did worse than assuming none. Other temperatures are unchecked, and many such glasses soften or crystallise below 600 K.", "at_300_k_w_per_m_k": 0.165, "along_x_y_and_z_at_300_k_w_per_m_k": [0.18, 0.17, 0.144], "by_temperature_w_per_m_k": {"100 K": 0.149, "150 K": 0.158, "200 K": 0.162, "250 K": 0.164, "300 K": 0.165, "400 K": 0.166, "500 K": 0.166, "600 K": 0.167}}, "dielectric_response": {"method": "Perturbation theory in r²SCAN+rVV10 by our DFT code, on one shifted k-point, with the ions' part from the harmonic modes at Γ. One soft mode can dominate that part in a cell.", "known_error": "These weren't checked against measurements, and defect levels in a quenched cell's gap can inflate them. In 99 chalcogenide cells the electronic constant was a median 6% above that of a method in VASP, and the static one 9%. In this cell, the program warned that the k-points may be too few for this response.", "electronic_dielectric_constant": 13.8, "static_dielectric_constant": 23.2, "mean_born_charges_e": {"Ge": 1.9, "Se": -2.2, "Te": -1.6}}, "run_times": ["r²SCAN+rVV10 relaxation, perturbation theory with a field and Allen–Feldman sums in our DFT code (100 atoms): 1,206 s on 16 vCPUs (AMD EPYC)."]}